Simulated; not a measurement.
{"material": "amorphous In₈₈Ga₆Si₆ oxide", "nominal_atomic_percent": {"Ga": 2.37, "In": 34.78, "O": 60.47, "Si": 2.37}, "how_its_cells_were_made": "The learned potential PET-MAD-S 1.6 cooled 6 melts of about 100 atoms (starting temperature 3100 to 3500 K) at 68 to 220 K/ps, with its pressure corrected to DFT's, to 45% of their starting temperature, and then to 300 K in a few ps. VASP, in r²SCAN+rVV10 without spin, then relaxed each glass's atoms and volume at 0 K. Springs kept the hot anions from pairing. So fast a quench leaves more disorder than a real glass has, and the composition may really crystallise or unmix.", "cell": "Number 6 of 6. One cell's values scatter about the glass's.", "atoms_in_the_cell": {"Ga": 2, "In": 36, "O": 61, "Si": 2}, "structure": {"method": "A learned potential's quench, last relaxed in r²SCAN+rVV10 by our DFT code.", "cubic_cell_side_angstrom": 11.065, "positions_angstrom": {"Ga": [[2.25, 10.24, 9.27], [10.57, 2.61, 1.97]], "In": [[3.73, 3.67, 6.13], [6.83, 3.64, 8.27], [8.79, 7.71, 3.73], [5.73, 3.44, 0.31], [8.96, 6.32, 7.08], [8.2, 5.01, 2.18], [3.55, 7.66, 4.41], [4.34, 0.04, 0.96], [3.61, 10.98, 5.82], [8.02, 7.07, 10.12], [3.77, 5.02, 2.32], [0.18, 5.78, 1.3], [10.32, 1.27, 7.93], [2.53, 8.05, 0.9], [4.4, 2.04, 3.44], [0.63, 4.25, 7.48], [1.33, 2.1, 10.58], [3.23, 7.16, 7.55], [6.23, 8.28, 6.59], [0.66, 8.96, 6.15], [7.33, 0.81, 10.12], [0.2, 7.47, 9.27], [4.39, 1.19, 8.99], [9.36, 10.55, 4.83], [9.54, 4.14, 10.03], [10.36, 10.51, 10.99], [1.36, 10.29, 2.82], [5.87, 10.17, 3.62], [8.94, 9.48, 7.99], [0.59, 5.24, 4.38], [7.03, 1.11, 6.31], [6.07, 5.38, 4.92], [8.03, 0.96, 2.46], [5.73, 7.29, 1.55], [0.99, 1.57, 4.78], [9.2, 3.27, 5.17]], "O": [[5.05, 4.26, 9.52], [5.45, 1.46, 10.86], [3.14, 0.43, 2.66], [3.9, 6.52, 0.87], [7.92, 9.87, 3.45], [4.76, 6.69, 6.12], [3.31, 2.89, 8.11], [10.32, 7.92, 7.34], [1.77, 8.61, 8.4], [1.72, 10.49, 5.12], [6.29, 5.06, 1.36], [8.35, 1.37, 4.58], [10.19, 5.04, 5.95], [6.13, 7.82, 10.57], [10.08, 5.99, 3.06], [9.15, 5.76, 0.27], [7.63, 7.01, 5.45], [5.94, 0.9, 2.42], [2.03, 7.43, 5.83], [5.78, 3.96, 6.51], [7.66, 7.83, 8.13], [2.98, 1.9, 5.17], [2.93, 0.61, 10.45], [9.61, 8.62, 10.01], [10.39, 8.74, 4.48], [4.45, 4.05, 4.18], [5.0, 6.56, 3.43], [4.77, 9.25, 5.19], [3.7, 9.16, 10.46], [3.32, 10.89, 7.85], [5.39, 0.8, 5.06], [10.65, 5.56, 8.71], [11.02, 2.89, 9.07], [0.6, 0.11, 9.35], [1.12, 6.88, 10.98], [1.78, 5.54, 2.74], [10.81, 0.43, 3.51], [8.97, 0.19, 9.07], [8.75, 2.87, 1.98], [8.04, 5.29, 8.71], [7.71, 7.16, 2.14], [8.49, 0.06, 0.68], [4.12, 3.1, 1.65], [10.35, 10.6, 6.69], [0.19, 1.21, 0.98], [11.04, 3.2, 3.71], [8.44, 2.57, 7.07], [4.84, 8.3, 8.26], [11.04, 3.83, 0.63], [2.73, 5.4, 8.46], [5.92, 10.3, 9.61], [7.7, 2.98, 10.2], [7.75, 4.42, 4.17], [0.02, 2.42, 6.36], [2.36, 8.47, 2.94], [5.08, 9.32, 1.89], [2.62, 3.68, 10.5], [1.89, 4.59, 5.9], [6.22, 1.56, 8.17], [0.97, 9.6, 0.85], [7.53, 10.09, 6.41]], "Si": [[5.19, 8.88, 9.74], [3.44, 4.15, 9.22]]}}, "density": {"method": "The volume that VASP's r²SCAN+rVV10 gave after the learned potential's quench.", "known_error": "It was 4% from the measured density (root mean square) in 45 oxide glasses and dense films.", "g_per_cm3": 6.5}, "thermal_conductivity": {"method": "Calculated by the harmonic theory of Allen and Feldman, in r²SCAN+rVV10 without spin, by our plane-wave PAW DFT code. That relaxed the cell's atoms again at its volume, to 0.003 eV/Å, and found its force constants by perturbation theory, at 500 eV and Γ. They were interpolated to 4×4×4 wavevectors, with the long-ranged forces of the Born charges. A mode's diffusivity sums its couplings to the others by the heat flux, and we gave that sum's delta function a Gaussian's standard deviation of 0.99 meV, which is four spacings of the lower half of the modes. The modes have Bose–Einstein statistics, and the structure is frozen at every temperature. Anharmonicity, the long free paths of sound waves, any electrons' heat and a film's interfaces are left out.", "known_error": "It usually reads low, and it failed its check on films. For about 55 bulk oxide glasses at room temperature, it gave a median 0.8 of the measured value, and 0.65 to 1.1 for eight in ten. About a quarter of those were measured as diffusivities, which we multiplied by our own heat capacities. For 19 oxide and nitride films the median was 0.8 too, but that range was 0.5 to 1.6, and it predicted the changes between one laboratory's films no better than assuming none. In–Zn and In–Ga–Zn oxides read 0.45 to 0.75, and no oxide of Hf or Zr could be checked. Other temperatures are nearly unchecked, and the cold values can be much lower still, as Si₃N₄'s was at 100 K.", "at_300_k_w_per_m_k": 0.763, "along_x_y_and_z_at_300_k_w_per_m_k": [0.749, 0.768, 0.772], "by_temperature_w_per_m_k": {"100 K": 0.442, "150 K": 0.572, "200 K": 0.661, "250 K": 0.722, "300 K": 0.763, "400 K": 0.813, "500 K": 0.839, "600 K": 0.855}}, "dielectric_response": {"method": "Perturbation theory in r²SCAN+rVV10 by our DFT code, on a shifted 2×2×2 mesh, with the ions' part from the harmonic modes at Γ. One soft mode can dominate that part in a cell.", "known_error": "These weren't themselves checked against measurements. In 356 oxide cells both constants were a median 2% above those of a method in VASP, whose static constant erred by about 25% against measured oxides. That one was 1.6 to 1.8 times too high for five of nine films with much La or Zr, and only 0.4 to 0.6 of the four highest measured constants, those of Nb₂O₅, SrTa₂O₆, LaLuO₃ and a bismuth borate.", "electronic_dielectric_constant": 4.27, "static_dielectric_constant": 13.6, "mean_born_charges_e": {"Ga": 2.99, "In": 3.23, "O": -2.11, "Si": 3.31}}, "notes_on_the_results": {"remarks": ["1 of the 6 melts showed Bragg peaks at first, and ended amorphous only when cooled again, faster."]}, "run_times": ["r²SCAN+rVV10 relaxation, perturbation theory with a field and Allen–Feldman sums in our DFT code (101 atoms): 692 s on 16 vCPUs (AMD EPYC)."]}